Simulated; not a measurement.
{"formula": "Na2NpPuCl8", "space_group": "P2/m", "property": "band gap", "method": {"name": "HSE06, without phonons or spin–orbit coupling", "program": "dft", "known_error": "We have no test on such magnets, and in our tests on four magnetic dioxides of actinides HSE06 missed the measured gap by 0.3 eV on average."}, "notes": ["HSE06 with spin–orbit coupling isn't set up here for magnets.", "Spin–orbit coupling, which is left out, splits a partly filled f shell, and may change this gap markedly.", "Coordinates of k are in the reciprocal axes of the conventional cell.", "The remaining notes are on the crystal's structure and ground state.", "A partly filled 5f shell has several states in r²SCAN, and a calculation can end in one that is up to 0.1 eV per atom above the lowest, with another gap and another ranking of the magnetic orders.", "The ground state's moments on neptunium and plutonium are the spins alone, without the orbital moments that spin–orbit coupling brings. The real moments on neptunium and plutonium, and their order, may be quite different, or they may vanish.", "r²SCAN puts the filled 5f levels of neptunium and plutonium too high and the empty ones too low, so the real gap may be much wider than r²SCAN's, as it was by 1.5 to 2 eV in our tests of three dioxides.", "r²SCAN+rVV10 can choose the wrong magnetic order, or give one to a crystal that really has none."], "caution": "Some of these results are doubtful; see the notes after them.", "values": {"band_gap_eV": 2.69, "gap_type": "direct", "valence_top_at": "Γ", "conduction_bottom_at": "Γ", "least_direct_gap_eV": 2.69, "band_gap_with_spin_orbit_eV": null}, "structure": {"cell": {"a": 6.231, "b": 8.491, "c": 6.393, "beta": 91.64}, "sites": [["Na", "2i", 0, 0.2507, 0], ["Np", "1g", 0.5, 0, 0.5], ["Pu", "1h", 0.5, 0.5, 0.5], ["Cl", "2m", 0.2381, 0, 0.1568], ["Cl", "2n", 0.2387, 0.5, 0.1625], ["Cl", "4o", 0.2673, 0.2508, 0.6545]], "relaxed_in": "r²SCAN+rVV10", "starting_structure": "a calculated one from the Alexandria database"}, "ground_state": {"method": "r²SCAN+rVV10", "program": "dft", "energy_above_hull_meV_per_atom": 75, "band_gap_eV": 0.67, "magnetic_order": "ferromagnetic", "kind_of_order_is_decided_in_this_method": false}, "notes_on_the_results": {"notes": ["Both edges belong to the majority spin.", "The conduction bands are as low at the zone-boundary point k = (0.5, 0, 0), to within 0.01 eV.", "HSE06's state is the lower of two that were found with the d or f orbitals filled differently, by 6 meV per atom.", "The remaining notes are on the crystal's structure and ground state.", "The magnetic order is undecided, since the runs disagree on how the lowest states rank.", "The magnetic order is in doubt, since the runs that ranked the orders may have filled the orbitals differently."]}, "run_times": {"this_property": ["HSE06 single point with band energies, 2 runs (12 atoms, 24 k-points, bands at 5 k-points, spin-polarised): 4.3 to 5.6 min each on 16 vCPUs (Intel Xeon).", "PBEsol+U single point, 2 runs (12 atoms, 8 k-points, spin-polarised): 31 s to 2.7 min each on 4 vCPUs (Intel Xeon).", "PBEsol+U search for the lowest filling of the orbitals (12 atoms, 8 k-points, spin-polarised, light settings): 95 s on 4 vCPUs (Intel Xeon).", "Together these used 2.9 vCPU-hours."]}}